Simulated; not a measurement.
{"formula": "CrSiAsO", "space_group": "P4/nmm", "property": "band gap", "method": {"name": "HSE06, without phonons or spin–orbit coupling", "program": "dft", "known_error": "In our tests HSE06 left no gap in two magnets that are measured to have one of about 1 eV or more."}, "notes": ["The calculation keeps the crystal's symmetry, so it could miss a gap that needs orbitals or charges to order, or atoms to pair.", "The remaining notes are on the crystal's structure and ground state.", "r²SCAN can give a metal moments that are too large, or that the real one lacks, and can choose the wrong order."], "caution": "The crystal's structure or ground state is in some doubt; see the notes after the results.", "values": {"band_gap_eV": 0.0}, "structure": {"origin_choice": 2, "cell": {"a": 4.073, "c": 8.624}, "sites": [["Cr", "2c", 0.25, 0.25, 0.5116], ["Si", "2a", 0.75, 0.25, 0], ["As", "2c", 0.25, 0.25, 0.841], ["O", "2b", 0.75, 0.25, 0.5]], "relaxed_in": "r²SCAN", "starting_structure": "a calculated one from the Open Quantum Materials Database"}, "ground_state": {"method": "r²SCAN", "program": "dft", "energy_above_hull_meV_per_atom": 684, "band_gap_eV": 0.0, "magnetic_order": "antiferromagnetic"}, "notes_on_the_results": {"notes": ["The remaining notes are on the crystal's structure and ground state.", "Another structure of this formula, one from OQMD in space group Pmc2_1, lies 260 meV per atom below the crystal.", "In its magnetic order, a distortion strains the crystal by up to 1.5%, which is averaged out in the structure that is given."]}, "run_times": {"this_property": ["HSE06 single point with band energies (16 atoms, 64 k-points, bands at 10 k-points, spin-polarised): 11 min on 16 vCPUs (AMD EPYC).", "HSE06 single point with band energies (16 atoms, 64 k-points, bands at 10 k-points, spin-polarised): 7.5 min on 32 vCPUs (AMD EPYC).", "PBEsol+U single point, 2 runs (16 atoms, 9 k-points, spin-polarised): 9 s each on 4 vCPUs (AMD EPYC).", "PBEsol+U search for the lowest filling of the orbitals (16 atoms, 9 k-points, spin-polarised, light settings): 17 s on 4 vCPUs (AMD EPYC).", "Together these used 6.9 vCPU-hours."]}}